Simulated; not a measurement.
{"formula": "Ti3O3N2", "space_group": "Cm", "property": "infrared spectrum", "method": {"name": "r²SCAN, from the harmonic vibrations at Γ and the Born charges", "program": "dft", "known_error": "In our tests of r²SCAN on 200 measured infrared and Raman lines of 41 crystals, half of the frequencies were within 1.6% and nine in ten within 7%, soft ones worst, but no intensity was compared with a measurement."}, "notes": ["By symmetry, the optical modes are 30A′ + 15A″, seen in both Raman and infrared spectra.", "Only a few kinds of bond are examined in naming a mode's motion, so it may also stretch others.", "The lines are at their harmonic, transverse frequencies. Stability away from Γ wasn't calculated. Intensities are areas, averaged over directions and for a mole of the formula as it's written. A relative one has the largest as 100. Brackets give the direction of the field that is absorbed. Only the main shares of the kinetic energy are given.", "The remaining notes are on the crystal's structure and ground state.", "The gap in r²SCAN is typically 20 to 30% too narrow, by our tests."], "caution": "The crystal's structure or ground state is in some doubt; see the notes after the results.", "values": {"infrared_active_lines": 45, "strongest_line_cm-1": 418, "its_intensity_km_per_mol": 6263, "total_intensity_km_per_mol": 19605, "highest_polar_longitudinal_frequency_cm-1": 896, "lines": [{"frequency_cm-1": 129, "symmetry": "A′ (⊥ b)", "relative_intensity": 3, "raman_active": true, "kinetic_energy": "Ti 69%, O 17%"}, {"frequency_cm-1": 138, "symmetry": "A″ (∥ b)", "relative_intensity": 0, "raman_active": true, "kinetic_energy": "Ti 69%, O 30%"}, {"frequency_cm-1": 139, "symmetry": "A″ (∥ b)", "relative_intensity": 0, "raman_active": true, "kinetic_energy": "Ti 67%, O 26%"}, {"frequency_cm-1": 161, "symmetry": "A′ (⊥ b)", "relative_intensity": 2, "raman_active": true, "kinetic_energy": "Ti 83%"}, {"frequency_cm-1": 161, "symmetry": "A″ (∥ b)", "relative_intensity": 0, "raman_active": true, "kinetic_energy": "O 43%, Ti 39%, N 18%"}, {"frequency_cm-1": 177, "symmetry": "A′ (⊥ b)", "relative_intensity": 1, "raman_active": true, "kinetic_energy": "Ti 89%"}, {"frequency_cm-1": 186, "symmetry": "A″ (∥ b)", "relative_intensity": 0, "raman_active": true, "kinetic_energy": "Ti 79%, O 17%"}, {"frequency_cm-1": 201, "symmetry": "A″ (∥ b)", "relative_intensity": 0, "raman_active": true, "kinetic_energy": "Ti 58%, O 28%"}, {"frequency_cm-1": 225, "symmetry": "A′ (⊥ b)", "relative_intensity": 0, "raman_active": true, "kinetic_energy": "Ti 84%"}, {"frequency_cm-1": 229, "symmetry": "A″ (∥ b)", "relative_intensity": 0, "raman_active": true, "kinetic_energy": "Ti 73%, O 23%"}, {"frequency_cm-1": 237, "symmetry": "A′ (⊥ b)", "relative_intensity": 1, "raman_active": true, "kinetic_energy": "Ti 77%, O 16%"}, {"frequency_cm-1": 245, "symmetry": "A′ (⊥ b)", "relative_intensity": 47, "raman_active": true, "kinetic_energy": "Ti 48%, O 37%, N 16%", "motion": "stretches Ti–N and Ti–O"}, {"frequency_cm-1": 252, "symmetry": "A″ (∥ b)", "relative_intensity": 0, "raman_active": true, "kinetic_energy": "Ti 69%, O 30%"}, {"frequency_cm-1": 263, "symmetry": "A′ (⊥ b)", "relative_intensity": 1, "raman_active": true, "kinetic_energy": "Ti 58%, O 30%"}, {"frequency_cm-1": 270, "symmetry": "A″ (∥ b)", "relative_intensity": 1, "raman_active": true, "kinetic_energy": "O 72%, Ti 22%"}, {"frequency_cm-1": 275, "symmetry": "A′ (⊥ b)", "relative_intensity": 9, "raman_active": true, "kinetic_energy": "O 48%, Ti 42%"}, {"frequency_cm-1": 305, "symmetry": "A″ (∥ b)", "relative_intensity": 4, "raman_active": true, "kinetic_energy": "N 53%, O 30%, Ti 17%"}, {"frequency_cm-1": 309, "symmetry": "A′ (⊥ b)", "relative_intensity": 18, "raman_active": true, "kinetic_energy": "O 59%, Ti 25%, N 16%", "motion": "stretches Ti–O"}, {"frequency_cm-1": 311, "symmetry": "A′ (⊥ b)", "relative_intensity": 4, "raman_active": true, "kinetic_energy": "O 67%, Ti 29%"}, {"frequency_cm-1": 324, "symmetry": "A′ (⊥ b)", "relative_intensity": 1, "raman_active": true, "kinetic_energy": "Ti 55%, O 40%", "motion": "stretches Ti–O"}, {"frequency_cm-1": 341, "symmetry": "A′ (⊥ b)", "relative_intensity": 7, "raman_active": true, "kinetic_energy": "O 53%, Ti 37%", "motion": "stretches Ti–O"}, {"frequency_cm-1": 377, "symmetry": "A′ (⊥ b)", "relative_intensity": 11, "raman_active": true, "kinetic_energy": "O 46%, Ti 40%", "motion": "stretches Ti–O"}, {"frequency_cm-1": 397, "symmetry": "A′ (⊥ b)", "relative_intensity": 19, "raman_active": true, "kinetic_energy": "Ti 59%, O 25%, N 15%"}, {"frequency_cm-1": 418, "symmetry": "A″ (∥ b)", "relative_intensity": 100, "raman_active": true, "kinetic_energy": "O 55%, N 25%, Ti 20%", "motion": "stretches Ti–O"}, {"frequency_cm-1": 419, "symmetry": "A′ (⊥ b)", "relative_intensity": 5, "raman_active": true, "kinetic_energy": "O 59%, N 23%, Ti 18%", "motion": "stretches Ti–O"}, {"frequency_cm-1": 441, "symmetry": "A′ (⊥ b)", "relative_intensity": 2, "raman_active": true, "kinetic_energy": "O 55%, Ti 25%, N 20%"}, {"frequency_cm-1": 456, "symmetry": "A′ (⊥ b)", "relative_intensity": 0, "raman_active": true, "kinetic_energy": "Ti 59%, O 29%"}, {"frequency_cm-1": 467, "symmetry": "A″ (∥ b)", "relative_intensity": 8, "raman_active": true, "kinetic_energy": "O 71%, N 21%", "motion": "stretches Ti–O"}, {"frequency_cm-1": 474, "symmetry": "A′ (⊥ b)", "relative_intensity": 7, "raman_active": true, "kinetic_energy": "O 58%, Ti 23%, N 19%", "motion": "stretches Ti–O"}, {"frequency_cm-1": 486, "symmetry": "A′ (⊥ b)", "relative_intensity": 11, "raman_active": true, "kinetic_energy": "O 51%, N 30%, Ti 19%", "motion": "stretches Ti–O"}, {"frequency_cm-1": 496, "symmetry": "A′ (⊥ b)", "relative_intensity": 2, "raman_active": true, "kinetic_energy": "N 43%, Ti 33%, O 25%", "motion": "stretches Ti–N and Ti–O"}, {"frequency_cm-1": 516, "symmetry": "A″ (∥ b)", "relative_intensity": 1, "raman_active": true, "kinetic_energy": "N 66%, O 25%", "motion": "stretches Ti–N"}, {"frequency_cm-1": 531, "symmetry": "A′ (⊥ b)", "relative_intensity": 6, "raman_active": true, "kinetic_energy": "O 46%, N 41%"}, {"frequency_cm-1": 541, "symmetry": "A′ (⊥ b)", "relative_intensity": 9, "raman_active": true, "kinetic_energy": "N 43%, O 43%"}, {"frequency_cm-1": 563, "symmetry": "A′ (⊥ b)", "relative_intensity": 3, "raman_active": true, "kinetic_energy": "N 75%, O 20%", "motion": "stretches Ti–N"}, {"frequency_cm-1": 580, "symmetry": "A′ (⊥ b)", "relative_intensity": 0, "raman_active": true, "kinetic_energy": "O 50%, N 34%, Ti 16%", "motion": "stretches Ti–O and Ti–N"}, {"frequency_cm-1": 599, "symmetry": "A′ (⊥ b)", "relative_intensity": 3, "raman_active": true, "kinetic_energy": "N 53%, O 35%", "motion": "stretches Ti–N and Ti–O"}, {"frequency_cm-1": 604, "symmetry": "A″ (∥ b)", "relative_intensity": 6, "raman_active": true, "kinetic_energy": "O 63%, N 35%", "motion": "stretches Ti–O"}, {"frequency_cm-1": 623, "symmetry": "A″ (∥ b)", "relative_intensity": 0, "raman_active": true, "kinetic_energy": "N 65%, O 33%", "motion": "stretches Ti–N"}, {"frequency_cm-1": 670, "symmetry": "A″ (∥ b)", "relative_intensity": 0, "raman_active": true, "kinetic_energy": "N 67%, O 32%", "motion": "stretches Ti–N"}, {"frequency_cm-1": 675, "symmetry": "A′ (⊥ b)", "relative_intensity": 0, "raman_active": true, "kinetic_energy": "O 53%, N 44%", "motion": "stretches Ti–O"}, {"frequency_cm-1": 700, "symmetry": "A′ (⊥ b)", "relative_intensity": 5, "raman_active": true, "kinetic_energy": "N 63%, O 23%", "motion": "stretches Ti–N"}, {"frequency_cm-1": 740, "symmetry": "A′ (⊥ b)", "relative_intensity": 1, "raman_active": true, "kinetic_energy": "O 65%, N 28%", "motion": "stretches Ti–O"}, {"frequency_cm-1": 761, "symmetry": "A′ (⊥ b)", "relative_intensity": 5, "raman_active": true, "kinetic_energy": "O 54%, N 34%", "motion": "stretches Ti–O"}, {"frequency_cm-1": 828, "symmetry": "A′ (⊥ b)", "relative_intensity": 6, "raman_active": true, "kinetic_energy": "N 78%, O 16%", "motion": "stretches Ti–N"}]}, "structure": {"cell": {"a": 9.812, "b": 3.777, "c": 9.899, "beta": 90.57}, "sites": [["Ti", "2a", 0, 0, 0], ["Ti", "2a", 0.0079, 0, 0.3932], ["Ti", "2a", 0.0652, 0, 0.6951], ["Ti", "2a", 0.675, 0, 0.1936], ["Ti", "2a", 0.7204, 0, 0.4966], ["Ti", "2a", 0.73, 0, 0.8882], ["O", "2a", 0.1121, 0, 0.1842], ["O", "2a", 0.5503, 0, 0.0184], ["O", "2a", 0.6155, 0, 0.6898], ["O", "2a", 0.8186, 0, 0.3256], ["O", "2a", 0.909, 0, 0.8215], ["O", "2a", 0.9099, 0, 0.559], ["N", "2a", 0.1694, 0, 0.8663], ["N", "2a", 0.1708, 0, 0.5209], ["N", "2a", 0.5591, 0, 0.3649], ["N", "2a", 0.8192, 0, 0.0599]], "relaxed_in": "r²SCAN", "starting_structure": "a calculated one from the Alexandria database"}, "ground_state": {"method": "r²SCAN", "program": "dft", "energy_above_hull_meV_per_atom": 36, "magnetic_order": "none"}, "notes_on_the_results": {"notes": ["The Born charges, as means over directions and each element's atoms, are 5.59 for Ti, −2.98 for O and −3.92 for N. A line's dipole needn't follow from the mean Born charges, since their principal values run from 3.83 to 8.28 for Ti, from −4.93 to −0.87 for O and from −6.57 to −1.03 for N.", "The remaining notes are on the crystal's structure and ground state.", "Another structure of this formula, one from the Materials Project in space group Cm too but with its atoms arranged differently, lies 26 meV per atom below the crystal."]}, "run_times": {"this_property": ["r²SCAN DFPT Γ-point phonons, permittivity and Born charges with their ground state (16 atoms, 80 k-points, further k-points of its own for the field's response): 61 s on 16 vCPUs (AMD EPYC)."]}}